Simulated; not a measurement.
{"formula": "AgGaAl6", "space_group": "P4/mmm", "property": "Bader charges", "method": {"name": "r²SCAN, with Bader's analysis of the density", "program": "our DFT code", "known_error": "In our tests on over 100 crystals, our DFT code's and VASP's mean charges of an element differed by 0.01 e in the median, and by about 0.3 e at most, in perchlorates, where our DFT code's match a calculation with all the electrons."}, "notes": ["Sites are numbered by element in the order of the structure's list, and are given only where an element's atoms differ by 0.05 e or more.", "A Bader charge is not an oxidation state: in a salt it's usually smaller, and in an alloy it also counts how the atoms share the space.", "Our own script averages the atoms' charges, and gives any maximum of the density on a bond between two like atoms of a non-metal or metalloid to those atoms.", "Electrons between the atoms, as in an electride, count as an atom's unless the density has a maximum there."], "values": {"mean_charges_e": {"Ag": -0.79, "Ga": -0.5, "Al": 0.21}, "charges_of_unlike_sites_e": {"Al1": -0.04, "Al2": 0.06, "Al3": 0.32}, "mean_basin_volumes_Å3": {"Ag": 20.8, "Ga": 19.0, "Al": 15.8}}, "structure": {"cell": {"a": 4.963, "c": 5.458}, "sites": [["Ag", "1a", 0, 0, 0], ["Ga", "1b", 0, 0, 0.5], ["Al", "1c", 0.5, 0.5, 0], ["Al", "1d", 0.5, 0.5, 0.5], ["Al", "4i", 0, 0.5, 0.2522]], "relaxed_in": "r²SCAN", "starting_structure": "a calculated one from the Alexandria database"}, "ground_state": {"method": "r²SCAN", "program": "our DFT code", "energy_above_hull_meV_per_atom": 142, "magnetic_order": "none"}, "run_times": {"this_property": ["Our DFT code, r²SCAN single point with Bader charges (8 atoms, 600 k-points): 14 s on 4 vCPUs (AMD EPYC)."]}}